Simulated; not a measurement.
{"material": "amorphous Al₇₃Y₁₇Sc₁₀ oxynitride with 36% N", "family": "amorphous high-κ oxides", "design": {"base": "Al", "second": "Y", "second_percent": 17, "third": "Sc", "third_percent": 10, "fourth": null, "fourth_percent": 0, "nitrogen": 36}, "nominal_atomic_percent": {"Al": 32.14, "N": 20.15, "O": 35.82, "Sc": 4.4, "Y": 7.49}, "method": "The learned potential PET-MAD-S 1.6 cooled 6 melts of about 100 atoms (starting temperature 3300 to 3900 K) at 74 to 86 K/ps, with its pressure corrected to DFT's, to 45% of their starting temperature, and then to 300 K in a few ps. r²SCAN+rVV10 then relaxed each glass's atoms and volume at 0 K. Springs kept the hot anions from pairing. So fast a quench leaves more disorder than a real glass has, and the composition may really crystallise or unmix. VASP then calculated the cells in r²SCAN+rVV10 at one k-point, without spin. A cell counts as relaxed if no force is over 0.15 eV/Å. A learned potential proposes how the ions follow a strain or a field, and directions in which it slides are pinned. That can leave one cell's modulus a fifth too high. The moduli are Voigt's averages, an upper bound. Neighbours are counted within 1.32 times the cation's usual distance to its three nearest anions, and their means are over the cations. The mean bond length averages each kind of bond's median. The formation energy is from the elements' crystals and molecules, whose runs had their own cutoff and k-meshes, with no correction. The electrons' responses are plain r²SCAN's. The spectrum is of independent electrons on a finer mesh, with the empty bands raised by HSE06's shift. Tauc's line is fitted where α is 30,000 to 200,000 per cm, and no gap is given where it ends well below the cells' lowest transitions. The index is at 633 nm, from ε∞ in a finite field, with that spectrum's dispersion.", "check_against_measurements": {"summary": "Against measurements on dense films and bulk glasses of oxides and oxynitrides, this method's mean error, and its root-mean-square error in a change, were: density 1% low and 5% (45 cases); Young's modulus 18% low and 21% (29 cases); index 1% high and 3% (34 cases); dielectric constant κ 3% low and 37% (76 cases); Tauc gap 13% low and 23% (31 cases, and 1 with no value). Over amorphous materials of all sorts, they were 1% high and 2% for 50 bond lengths, and 1% high and 13% for 53 coordination numbers. No formation energy or thermal conductivity was compared.", "properties": {"density": {"bar": "met", "least_change_taken_as_resolved": "12%"}, "Young's modulus": {"bar": "missed, with an error in a change of 21% (23% among films), against a bar of 11% and 64% for predicting no change", "least_change_taken_as_resolved": "26%"}, "refractive index": {"bar": "missed, with an error in a change of 4.1% among films, against a bar of 3.5% and 19% for predicting no change", "least_change_taken_as_resolved": "7%"}, "dielectric constant κ": {"bar": "missed, with an error in a change of 37% (45% among films), against a bar of 15% and 90% for predicting no change", "least_change_taken_as_resolved": "57%"}, "Tauc gap": {"bar": "missed, with an error in a change of 23%, against a bar of 9% and 39% for predicting no change", "least_change_taken_as_resolved": "26%"}, "mean bond length": {"bar": "missed, with an error in a change of 2.7% among films, against a bar of 2% and 22% for predicting no change", "least_change_taken_as_resolved": "4%"}, "mean coordination number": {"bar": "missed, with an error in a change of 13% (15% among films), against a bar of 10% and 69% for predicting no change", "least_change_taken_as_resolved": "17%"}}}, "density_g_per_cm3": {"mean": 3.634, "standard_error": 0.019, "cells": 6}, "youngs_modulus_gpa": {"mean": 162.168, "standard_error": 2.931, "cells": 6}, "refractive_index": {"mean": 1.971, "standard_error": 0.004, "cells": 4}, "static_dielectric_constant": {"mean": 12.923, "standard_error": 0.399, "cells": 4}, "tauc_gap_ev": {"mean": 4.31, "standard_error": 0.141, "cells": 4}, "mean_coordination": {"mean": 4.698, "standard_error": 0.026, "cells": 6}, "mean_bond_length_angstrom": {"mean": 1.987, "standard_error": 0.003, "cells": 6}, "formation_energy_ev_per_atom": {"mean": -2.646, "standard_error": 0.007, "cells": 6}, "reuss_lower_bound_on_youngs_modulus_gpa": 156.284, "neighbours": {"Al": {"N": {"number": 1.902, "median_distance_angstrom": 1.87}, "O": {"number": 2.306, "median_distance_angstrom": 1.806}}, "N": {"Al": {"number": 3.033, "median_distance_angstrom": 1.87}, "Sc": {"number": 0.372, "median_distance_angstrom": 2.127}, "Y": {"number": 0.645, "median_distance_angstrom": 2.402}}, "O": {"Al": {"number": 2.06, "median_distance_angstrom": 1.806}, "Sc": {"number": 0.481, "median_distance_angstrom": 2.123}, "Y": {"number": 0.954, "median_distance_angstrom": 2.328}}, "Sc": {"N": {"number": 1.667, "median_distance_angstrom": 2.127}, "O": {"number": 3.852, "median_distance_angstrom": 2.123}}, "Y": {"N": {"number": 1.733, "median_distance_angstrom": 2.402}, "O": {"number": 4.578, "median_distance_angstrom": 2.328}}}, "spectrum": {"note": "Near and below the gap it includes the defect states that so fast a quench leaves.", "photon_energy_ev": [3.3, 3.8, 4.3, 4.8, 5.3, 5.8, 6.3, 6.8, 7.3], "epsilon_2": [0.0, 0.002, 0.032, 0.243, 0.534, 1.132, 1.834, 2.522, 3.09]}, "notes_on_the_results": {"remarks": ["HSE06's highest filled and lowest empty levels at Γ, which may be a defect's, lie 3.89, 3.89, 3.52, 4.21 eV apart in the cells. It puts the six levels on each side of the gap 1.03 eV further apart, on average, than r²SCAN does.", "Tauc's line is fitted to the cells' mean r²SCAN spectrum of independent electrons, raised by that much, where α is 30,000 to 200,000 cm⁻¹. α first reaches 10,000 cm⁻¹ at 4.55 eV and 100,000 cm⁻¹ at 5.60 eV.", "The cells' own indices are 1.962, 1.969, 1.982, 1.970, and those cells' mean density is 3.644 g/cm³."]}, "run_times": ["melt and quench on the learned potential PET-MAD-S 1.6 (with VASP's single points, to correct its pressure), 6 runs (100 to 102 atoms): 2,816 to 7,094 s each on 4 vCPUs (AMD EPYC, Intel Xeon).", "r²SCAN+rVV10 relaxation in VASP, 6 runs (100 to 102 atoms): 302 to 825 s each on 16 vCPUs (AMD EPYC, Intel Xeon).", "r²SCAN response to a field in VASP, 4 runs (100 to 102 atoms): 666 to 1,658 s each on 16 vCPUs (AMD EPYC, Intel Xeon).", "r²SCAN+rVV10 force constants in VASP, 4 runs (100 to 102 atoms): 524 to 905 s each on 16 vCPUs (AMD EPYC, Intel Xeon).", "r²SCAN+rVV10 elastic constants in VASP, 6 runs (100 to 102 atoms): 597 to 1,675 s each on 16 vCPUs (AMD EPYC, Intel Xeon).", "HSE06 levels in VASP, 4 runs (100 to 102 atoms): 123 to 239 s each on 16 vCPUs (AMD EPYC, Intel Xeon).", "r²SCAN optical spectrum in VASP, 4 runs (100 to 102 atoms): 605 to 2,158 s each on 16 vCPUs (AMD EPYC, Intel Xeon)."]}